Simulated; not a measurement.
{"formula": "AgGaO2", "space_group": "R-3m", "property": "the elastic constants, and the bulk, shear and Young's moduli, in HSE06", "method": {"name": "small strains in HSE06, starting from the crystal as relaxed in HSE06", "program": "dft", "run_in": "HSE06", "as_run": ["The DFT code strained the relaxed crystal in HSE06. Its stresses are corrected for a coarse k-mesh by runs of r²SCAN."], "in_general": "The crystal is relaxed in HSE06, with D3 dispersion if its ground state is in HSE06+D3 or has layers, chains or molecules, and strained slightly along each independent direction, in its magnetic order. Each cell's atoms are relaxed on a coarse k-mesh, and r²SCAN's change of stress on a fine one corrects for that, except in magnetic, correlated or nearly gapless insulators. The moduli are Hill's means at 0 K. The DFT code relaxes the crystal and each strained cell's atoms, and gives the stresses. Our own scripts combine them and fit the constants."}, "notes": ["The DFT code strained the relaxed crystal in HSE06. Its stresses are corrected for a coarse k-mesh by runs of r²SCAN."], "caution": "Some of these results are doubtful; see the notes after them.", "values": {"bulk_modulus_in_HSE06_in_GPa": 156, "shear_modulus_in_HSE06_in_GPa": 49, "Young's_modulus_in_HSE06_in_GPa": 133}, "structure": {"cell": {"a": 2.997, "c": 18.561}, "sites": [["Ag", "3a", 0, 0, 0], ["Ga", "3b", 0, 0, 0.5], ["O", "6c", 0, 0, 0.1129]], "relaxed_in": "HSE06", "starting_structure": "a calculated one from the Open Quantum Materials Database"}, "notes_on_the_results": {"notes": ["Elastic constants in GPa (atoms relaxed under strains of about 1%, x along a and y in the plane of a and b): C₁₁ = 252, C₁₂ = 91.8, C₁₃ = 75.8, C₃₃ = 443, C₄₄ = 14.3, C₁₄ = 2.6.", "A polycrystal, by Hill's mean: bulk modulus 156 GPa, shear modulus 48.8 GPa, Young's modulus 133 GPa, Poisson's ratio 0.36. The crystal is so anisotropic that the mean is only a rough guide, since Reuss's and Voigt's bounds put the shear modulus between 29.0 and 68.7 GPa.", "Held at HSE06's lattice and not its own, and with its atoms relaxed, r²SCAN gives a bulk modulus of 157 GPa and a shear modulus of 47.9 GPa."]}, "run_times": {"this_calculation": ["r²SCAN relaxation in a fixed cell for the elastic constants, 5 runs (4 atoms, 400 k-points): from 4 s (3 steps) to 17 s (4 steps) on 4 vCPUs, summing to 49 s.", "HSE06 relaxation in a fixed cell for the elastic constants, 4 runs (4 atoms, 100 k-points, 3 steps): 4 to 10 s each on 16 vCPUs, summing to 25 s.", "r²SCAN single point for the elastic constants, 8 runs (4 atoms): from 3 s (100 k-points) to 7 s (400 k-points) on 4 vCPUs, summing to 37 s.", "Together these used 12 vCPU-minutes."]}}